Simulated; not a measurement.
{"material": "YIr on diamond(001)", "family": "contacts to diamond", "design": {"semiconductor": "diamond", "face": "(001)", "contact": "YIr", "termination": null}, "name": "YIr on diamond(001)", "semiconductor": "diamond", "semiconductor_face": "(001)", "contact": "YIr", "contact_structure": "relaxed from COD 1523282", "contact_space_group": "Pm-3m", "spin": "none, so any magnetic order is left out", "terminating_element": null, "segregated_element": null, "method": "Periodic cells of alternating semiconductor and contact, each with two interfaces and its own orientation of the contact, which takes the strain. The learned potential PET-MAD chose each cell's endings and arrangement. Our DFT code then relaxed all but the semiconductor's middle in r²SCAN (PAW, 480 eV). A barrier joins r²SCAN's Fermi level to the bulk's HSE06 band edges through the electrostatic potential in that middle, with spin–orbit coupling in the valence edge. It and the interface energy are means of the cell's two interfaces. The interface energy is against the bulk semiconductor and the strained contact, whose strain energy is the learned potential's, at the chemical potentials given, which are in the middle of any range that is left free, and against the pure element for any added atoms. That with no reservoir has each cell at the potentials that favour it least, of those that the two crystals allow. A relaxation has settled once its forces are under 0.12 eV/Å and the next step promises under 0.03 eV, or once they are under 0.35 eV/Å and two steps have gained under 0.03 eV.", "check_against_measurements": {"summary": "This method failed its comparison with measurements on such contacts. Against published hole barriers of 38 contacts on bare or terminated diamond, it was 0.62 eV off (root mean square), and 0.31 eV too high on average. The difference between two contacts or terminations was 0.66 eV off, which ties with the 0.67 eV of predicting none. Compounds and interface energies are unchecked. That comparison came before terminated faces were made to keep their order, and a rerun of most of those cases was no better. The calculated gap is 5.30 eV, against a measured 5.47 (as quoted by Baumann and Nemanich, Journal of Applied Physics 83, 2072, 1998). So these values are this method's, and aren't known to be a real contact's.", "properties": {}}, "notes": ["with one cell, the barrier is that of the arrangement found, and another search could give a different one", "every interface is clean and at 0 K; the search lets the outer 3 to 4 Å of each crystal mix, which for a reactive metal can take up most or all of the contact, as that may be only 11 Å thick", "the search is short and can miss the lowest arrangement, and the barriers have no image lowering or band bending", "the k-mesh is shifted to leave out the zone's centre, so states at a band's very edge aren't sampled; a negative barrier means that the Fermi level lies in the band, and its size is rough", "VASP supplied the band edges' small steps from the k-mesh to the true extrema, and the spin–orbit shift"], "electron_barrier_eV": 4.66, "hole_barrier_eV": 0.64, "hse06_band_gap_eV": 5.3, "interface_energy_J_per_m2": 3.06, "interface_energy_with_no_reservoir_J_per_m2": 3.61, "values_are": "means over the cells", "cells_without_a_result": 0, "barrier_standard_error_eV": 0.14, "barrier_standard_error_is": "from the 0.14 eV by which such a contact's cells usually scatter", "chemical_potentials_against_the_elements_eV": {"C": 0.0, "Y": -0.88, "Ir": -0.88}, "cells": [{"contact_face": "(100)", "contact_strains_percent": [4.2, 4.2], "area_angstrom2": 25.4, "formula": "C92Ir8Y10", "electron_barrier_eV": 4.66, "hole_barrier_eV": 0.64, "interface_energy_J_per_m2": 3.06, "k_mesh": [6, 6, 1], "largest_force_eV_per_angstrom": 0.215, "relaxation_settled": true, "thickest_mixed_layer_angstrom": 0.0, "contact_atoms": 18, "contact_atoms_over_3.6_angstrom_from_the_semiconductors": 14, "structure_from_the_learned_potential": {"lattice_angstrom": [[5.035, 0.0, 0.0], [0.0, 5.035, 0.0], [1.271, -1.253, 36.535]], "species": ["Y", "Y", "Ir", "Ir", "Y", "Y", "C", "C", "C", "C", "C", "C", "C", "C", "C", "C", "C", "C", "C", "C", "C", "C", "C", "C", "C", "C", "C", "C", "C", "C", "C", "C", "C", "C", "C", "C", "C", "C", "C", "C", "C", "C", "C", "C", "C", "C", "C", "C", "C", "C", "C", "C", "C", "C", "C", "C", "C", "C", "C", "C", "C", "C", "C", "C", "C", "C", "C", "C", "C", "C", "C", "C", "C", "C", "C", "C", "C", "C", "C", "C", "C", "C", "C", "C", "C", "C", "C", "C", "C", "C", "C", "C", "C", "C", "C", "C", "C", "C", "Y", "Y", "Ir", "Ir", "Y", "Y", "Ir", "Ir", "Y", "Y", "Ir", "Ir"], "cartesian_positions_angstrom": [[1.26, 2.507, -14.973], [3.778, -0.009, -14.899], [3.776, 2.512, -13.444], [1.26, -0.01, -13.378], [1.26, 2.51, -11.666], [3.776, 5.022, -11.362], [5.028, 3.338, -9.738], [2.529, 3.338, -9.736], [2.523, 1.672, -9.74], [5.026, 1.677, -9.74], [1.259, 3.674, -8.923], [1.256, 1.34, -8.924], [3.78, 3.668, -8.922], [3.775, 1.342, -8.926], [1.259, -0.01, -8.111], [3.773, 5.023, -8.096], [1.254, 2.508, -7.912], [3.772, 2.504, -7.909], [5.033, -0.014, -7.18], [2.517, -0.01, -7.177], [5.032, 2.51, -7.07], [2.511, 2.512, -7.072], [5.036, 1.234, -6.23], [2.52, 1.238, -6.227], [5.037, 3.779, -6.225], [2.515, 3.782, -6.225], [1.259, 1.243, -5.343], [3.779, 1.24, -5.337], [3.776, 3.788, -5.34], [1.258, 3.788, -5.334], [3.777, 2.515, -4.454], [1.258, 2.511, -4.452], [1.26, 0.002, -4.442], [3.776, -0.004, -4.442], [2.518, 2.518, -3.561], [2.518, 0.0, -3.561], [0.0, 2.518, -3.561], [0.0, 0.0, -3.561], [2.518, 3.777, -2.67], [2.518, 1.259, -2.67], [0.0, 3.777, -2.67], [0.0, 1.259, -2.67], [3.777, 1.259, -1.78], [3.777, 3.777, -1.78], [1.259, 1.259, -1.78], [1.259, 3.777, -1.78], [3.777, 2.518, -0.89], [3.777, 5.036, -0.89], [1.259, 2.518, -0.89], [1.259, 5.036, -0.89], [0.0, 0.0, 0.0], [0.0, 2.518, 0.0], [2.518, 0.0, 0.0], [2.518, 2.518, 0.0], [0.0, 1.259, 0.89], [0.0, 3.777, 0.89], [2.518, 1.259, 0.89], [2.518, 3.777, 0.89], [1.259, 3.777, 1.78], [1.259, 1.259, 1.78], [3.777, 3.777, 1.78], [3.777, 1.259, 1.78], [1.259, 0.0, 2.67], [1.259, 2.518, 2.67], [3.777, 0.0, 2.67], [3.777, 2.518, 2.67], [2.518, 2.518, 3.561], [2.518, 0.0, 3.561], [5.036, 2.518, 3.561], [5.036, 0.0, 3.561], [5.034, 3.777, 4.442], [5.036, 1.258, 4.445], [2.517, 1.261, 4.457], [2.518, 3.774, 4.453], [3.791, 3.78, 5.335], [1.244, 3.777, 5.333], [1.244, 1.248, 5.339], [3.791, 1.254, 5.339], [3.79, 5.033, 6.235], [1.238, 5.028, 6.235], [1.245, 2.514, 6.219], [3.785, 2.519, 6.222], [2.514, 0.004, 7.068], [2.514, 2.513, 7.064], [-0.004, 5.037, 7.185], [-0.002, 2.511, 7.165], [2.514, 3.776, 7.905], [2.516, 1.26, 7.916], [-0.0, 3.768, 8.087], [-0.001, 1.263, 8.114], [3.678, 3.779, 8.916], [1.348, 1.254, 8.927], [1.352, 3.777, 8.92], [3.683, 1.254, 8.925], [3.347, 2.525, 9.728], [1.681, 2.524, 9.732], [1.687, 5.022, 9.734], [3.35, 5.024, 9.735], [-0.002, 3.772, 11.361], [2.516, 1.256, 11.662], [0.001, 1.258, 13.373], [2.524, 3.775, 13.438], [0.008, 3.774, 14.898], [2.525, 1.255, 14.97], [0.008, 1.257, 16.622], [2.526, 3.774, 16.641], [2.526, 1.255, 18.266], [0.009, 3.773, 18.266], [0.011, 1.257, 19.892], [2.529, 3.773, 19.909]]}, "structure_relaxed_in_r2scan": {"lattice_angstrom": [[5.035, 0.0, 0.0], [0.0, 5.035, 0.0], [1.266, -1.254, 36.289]], "species": ["Y", "Y", "Ir", "Ir", "Y", "Y", "C", "C", "C", "C", "C", "C", "C", "C", "C", "C", "C", "C", "C", "C", "C", "C", "C", "C", "C", "C", "C", "C", "C", "C", "C", "C", "C", "C", "C", "C", "C", "C", "C", "C", "C", "C", "C", "C", "C", "C", "C", "C", "C", "C", "C", "C", "C", "C", "C", "C", "C", "C", "C", "C", "C", "C", "C", "C", "C", "C", "C", "C", "C", "C", "C", "C", "C", "C", "C", "C", "C", "C", "C", "C", "C", "C", "C", "C", "C", "C", "C", "C", "C", "C", "C", "C", "C", "C", "C", "C", "C", "C", "Y", "Y", "Ir", "Ir", "Y", "Y", "Ir", "Ir", "Y", "Y", "Ir", "Ir"], "cartesian_positions_angstrom": [[1.259, 2.513, -14.911], [3.776, -0.005, -14.839], [3.776, 2.513, -13.407], [1.259, -0.003, -13.377], [1.258, 2.517, -11.597], [3.776, 5.036, -11.274], [5.026, 3.38, -9.741], [2.522, 3.383, -9.742], [2.527, 1.658, -9.739], [5.028, 1.655, -9.741], [1.256, 3.699, -8.923], [1.259, 1.336, -8.924], [3.774, 3.689, -8.913], [3.778, 1.344, -8.911], [1.259, -0.0, -8.105], [3.775, 5.033, -8.087], [1.258, 2.516, -7.929], [3.777, 2.517, -7.916], [5.038, 0.002, -7.177], [2.514, -0.003, -7.175], [5.037, 2.52, -7.072], [2.516, 2.516, -7.072], [5.039, 1.245, -6.236], [2.515, 1.241, -6.234], [5.038, 3.794, -6.234], [2.517, 3.79, -6.232], [1.258, 1.246, -5.34], [3.778, 1.246, -5.345], [3.778, 3.794, -5.341], [1.259, 3.793, -5.34], [3.777, 2.519, -4.457], [1.259, 2.52, -4.455], [1.259, 0.002, -4.442], [3.776, 0.004, -4.444], [2.518, 2.518, -3.561], [2.518, 0.0, -3.561], [0.0, 2.518, -3.561], [0.0, 0.0, -3.561], [2.518, 3.777, -2.67], [2.518, 1.259, -2.67], [0.0, 3.777, -2.67], [0.0, 1.259, -2.67], [3.777, 1.259, -1.78], [3.777, 3.777, -1.78], [1.259, 1.259, -1.78], [1.259, 3.777, -1.78], [3.777, 2.518, -0.89], [3.777, 5.036, -0.89], [1.259, 2.518, -0.89], [1.259, 5.036, -0.89], [0.0, 0.0, 0.0], [0.0, 2.518, 0.0], [2.518, 0.0, 0.0], [2.518, 2.518, 0.0], [0.0, 1.259, 0.89], [0.0, 3.777, 0.89], [2.518, 1.259, 0.89], [2.518, 3.777, 0.89], [1.259, 3.777, 1.78], [1.259, 1.259, 1.78], [3.777, 3.777, 1.78], [3.777, 1.259, 1.78], [1.259, 0.0, 2.67], [1.259, 2.518, 2.67], [3.777, 0.0, 2.67], [3.777, 2.518, 2.67], [2.518, 2.518, 3.561], [2.518, 0.0, 3.561], [5.036, 2.518, 3.561], [5.036, 0.0, 3.561], [5.037, 3.777, 4.443], [5.035, 1.258, 4.443], [2.519, 1.259, 4.455], [2.517, 3.776, 4.456], [3.791, 3.774, 5.341], [1.244, 3.781, 5.344], [1.245, 1.262, 5.341], [3.791, 1.255, 5.342], [3.794, 5.033, 6.235], [1.245, 5.041, 6.235], [1.245, 2.519, 6.234], [3.792, 2.514, 6.233], [2.519, 0.002, 7.074], [2.519, 2.516, 7.075], [0.002, 5.039, 7.176], [-0.0, 2.518, 7.176], [2.519, 3.776, 7.916], [2.519, 1.259, 7.929], [0.002, 3.779, 8.088], [0.002, 1.26, 8.102], [3.692, 3.777, 8.912], [1.336, 1.257, 8.922], [1.347, 3.781, 8.911], [3.702, 1.256, 8.921], [3.385, 2.524, 9.739], [1.66, 2.527, 9.737], [1.658, 5.029, 9.742], [3.382, 5.028, 9.742], [0.003, 3.778, 11.273], [2.519, 1.261, 11.597], [0.004, 1.259, 13.376], [2.524, 3.777, 13.407], [0.006, 3.776, 14.839], [2.524, 1.259, 14.911], [0.006, 1.258, 16.545], [2.524, 3.776, 16.541], [2.525, 1.258, 18.145], [0.007, 3.776, 18.145], [0.007, 1.258, 19.75], [2.524, 3.776, 19.746]]}}], "notes_on_the_results": {"notes": ["the search could add or remove atoms at the chemical potentials given, as if from a reservoir, and the interface energy includes what that gained; had the two crystals been their only source, with pure elements left over, the same cells would give 3.61 J/m², or less if those elements reacted in turn"]}, "run_times": ["structure search with the learned potential PET-MAD, 3 runs (110 to 250 atoms): 730 to 1,396 s each on 16 vCPUs (AMD EPYC).", "r²SCAN relaxation in our DFT code (110 atoms): 468 s on 16 vCPUs (Intel Xeon).", "r²SCAN single point in our DFT code (110 atoms): 189 s on 16 vCPUs (Intel Xeon)."]}